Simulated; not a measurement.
{"material": "V₂H on InGaAs₂(001)", "family": "metallic compounds on III–V and II–VI semiconductors", "design": {"semiconductor": "InGaAs2", "face": "(001)", "contact": "V2H"}, "name": "V₂H on InGaAs₂(001)", "semiconductor": "InGaAs2", "semiconductor_face": "(001)", "contact": "V2H", "contact_structure": "relaxed from COD 2300580", "contact_space_group": "C2/m", "spin": "none, so any magnetic order is left out", "terminating_element": null, "segregated_element": null, "method": "Periodic cells of alternating semiconductor and contact, each with two interfaces and its own orientation of the contact, which takes the strain. The learned potential PET-MAD chose each cell's endings and arrangement. Our DFT code then relaxed all but the semiconductor's middle in r²SCAN (PAW, 480 eV). A barrier joins r²SCAN's Fermi level to the bulk's HSE06 band edges through the electrostatic potential in that middle, with spin–orbit coupling in the valence edge. It and the interface energy are means of the cell's two interfaces. The interface energy is against the bulk semiconductor and the strained contact, whose strain energy is the learned potential's, at the chemical potentials given, which are in the middle of any range that is left free, and against the pure element for any added atoms. That with no reservoir has each cell at the potentials that favour it least, of those that the two crystals allow with the difference between the two mixed elements held as given. A relaxation has settled once its forces are under 0.12 eV/Å and the next step promises under 0.03 eV, or once they are under 0.35 eV/Å and two steps have gained under 0.03 eV.", "check_against_measurements": {"summary": "This method failed its comparison with measurements on such contacts. Against 47 published barriers of cleanly laid contacts on III–V crystals, nearly all pure metals and two on an antimony-covered face, it was 0.30 eV off (root mean square), and 0.19 eV too low on average. The difference between two contacts on one crystal was 0.22 eV off, which is worse than the 0.17 eV of predicting none, though the difference between two semiconductors under one metal did beat that. These compounds, the ordered alloys and interface energies are unchecked. So these values are this method's, and aren't known to be a real contact's.", "properties": {}}, "notes": ["arsenic's chemical potential is against its layers as r²SCAN relaxed them, which lie much further apart than in grey arsenic", "every interface is clean and at 0 K; the search lets the outer 3 to 4 Å of each crystal mix, which for a reactive metal can take up most or all of the contact, as that may be only 11 Å thick", "the search is short and can miss the lowest arrangement, and the barriers have no image lowering or band bending", "the k-mesh is shifted to leave out the zone's centre, so states at a band's very edge aren't sampled; a negative barrier means that the Fermi level lies in the band, and its size is rough", "VASP supplied the band edges' small steps from the k-mesh to the true extrema, and the spin–orbit shift", "the two mixed elements' chemical potentials differ as the energies of formation of InAs and GaAs do, or as nearly as the contact allows", "InGaAs₂ is an ordered crystal, which stands for the alloy with equal parts"], "caution": "Some of these results are doubtful; see the notes after them.", "electron_barrier_eV": -0.1, "hole_barrier_eV": 0.61, "hse06_band_gap_eV": 0.52, "interface_energy_J_per_m2": 0.76, "interface_energy_with_no_reservoir_J_per_m2": 1.07, "values_are": "means over the cells", "cells_without_a_result": 0, "barrier_standard_error_eV": 0.15, "barrier_standard_error_is": "from the difference between a cell's two interfaces", "chemical_potentials_against_the_elements_eV": {"In": -0.36, "Ga": -0.49, "As": -0.36, "V": -0.13, "H": -0.27}, "cells": [{"contact_face": "(100)", "contact_strains_percent": [0.2, -0.5], "area_angstrom2": 51.8, "formula": "H22As29Ga12In12V39", "electron_barrier_eV": -0.24, "hole_barrier_eV": 0.76, "interface_energy_J_per_m2": 0.67, "k_mesh": [6, 4, 1], "largest_force_eV_per_angstrom": 0.061, "relaxation_settled": true, "thickest_mixed_layer_angstrom": 1.2, "contact_atoms": 61, "contact_atoms_over_3.6_angstrom_from_the_semiconductors": 29, "structure_from_the_learned_potential": {"lattice_angstrom": [[4.154, 4.154, 0.0], [-8.308, 4.154, 0.0], [1.358, 0.622, 36.781]], "species": ["V", "V", "V", "V", "H", "H", "H", "H", "H", "As", "V", "V", "V", "V", "V", "V", "V", "H", "H", "H", "As", "As", "As", "In", "In", "In", "As", "As", "As", "Ga", "Ga", "Ga", "As", "As", "As", "In", "In", "In", "As", "As", "As", "Ga", "Ga", "Ga", "As", "As", "As", "In", "In", "In", "As", "As", "As", "Ga", "Ga", "Ga", "As", "As", "As", "In", "In", "In", "As", "As", "As", "Ga", "Ga", "Ga", "As", "As", "As", "As", "H", "H", "V", "V", "V", "V", "V", "V", "V", "V", "H", "H", "H", "H", "V", "V", "V", "V", "V", "V", "V", "V", "H", "H", "H", "H", "V", "V", "V", "V", "V", "V", "V", "V", "H", "H", "H", "H", "V", "V", "V", "V"], "cartesian_positions_angstrom": [[-2.095, 4.338, -16.297], [-4.257, 2.295, -16.184], [0.871, 1.238, -16.077], [3.04, 3.31, -15.991], [-3.632, 3.832, -15.553], [1.884, 4.534, -15.496], [-1.502, 6.657, -15.023], [0.872, 2.711, -15.035], [-1.794, 4.18, -14.567], [-3.964, 6.059, -13.996], [-5.85, 3.975, -13.979], [-0.594, 2.978, -13.98], [1.454, 5.044, -13.903], [-3.271, 3.513, -13.86], [-0.17, 0.248, -13.772], [-0.978, 5.513, -13.812], [1.891, 2.275, -13.708], [-1.172, 1.564, -13.206], [-4.779, 3.09, -12.923], [-3.609, 1.959, -12.878], [-1.876, 4.055, -11.886], [2.21, 3.989, -11.822], [-6.914, 4.441, -11.823], [-2.082, 6.329, -10.463], [-1.995, 2.007, -10.228], [-6.244, 6.22, -10.046], [-0.029, 6.256, -8.781], [-4.053, 6.215, -8.688], [-0.027, 2.092, -8.54], [-4.131, 4.136, -7.325], [0.016, -0.028, -7.252], [-0.031, 4.222, -7.282], [-6.198, 4.147, -5.936], [2.066, 4.156, -5.937], [-2.09, 4.159, -5.929], [-2.077, 6.231, -4.323], [2.077, 2.077, -4.323], [-2.077, 2.077, -4.323], [0.0, 6.231, -2.726], [-4.154, 6.231, -2.726], [0.0, 2.077, -2.726], [-4.154, 4.154, -1.363], [0.0, 0.0, -1.363], [0.0, 4.154, -1.363], [-6.231, 4.154, 0.0], [2.077, 4.154, 0.0], [-2.077, 4.154, 0.0], [-2.077, 6.231, 1.597], [2.077, 2.077, 1.597], [-2.077, 2.077, 1.597], [0.0, 6.231, 3.195], [-4.154, 6.231, 3.195], [0.0, 2.077, 3.195], [-4.154, 4.154, 4.557], [0.0, 0.0, 4.557], [0.0, 4.154, 4.557], [-6.242, 4.154, 5.956], [2.089, 4.138, 5.956], [-2.078, 4.156, 5.896], [-2.042, 2.111, 7.489], [-2.112, 6.194, 7.504], [2.07, 2.067, 7.57], [0.01, 6.203, 9.04], [-4.141, 6.178, 9.185], [-0.028, 2.124, 9.188], [4.117, 4.157, 10.463], [-4.353, 4.047, 10.45], [0.238, 4.223, 10.49], [-6.37, 4.102, 11.882], [2.212, 4.146, 12.005], [-3.062, 3.1, 12.378], [-1.083, 5.129, 12.389], [-4.068, 6.11, 12.916], [-0.075, 2.146, 13.12], [-2.599, 6.728, 13.826], [-4.731, 4.674, 13.849], [-1.617, 1.617, 13.96], [0.466, 3.67, 14.007], [-7.214, 5.141, 13.982], [-5.088, 7.153, 13.967], [-0.001, 6.203, 14.278], [-2.08, 4.119, 14.327], [1.658, 2.558, 14.623], [-0.492, 0.434, 14.619], [-3.9, 3.952, 15.213], [-1.826, 6.019, 15.223], [1.598, 4.567, 16.2], [-0.488, 2.513, 16.21], [-5.682, 3.608, 16.151], [-3.606, 5.683, 16.154], [-0.881, 5.014, 16.362], [-4.014, 8.169, 16.196], [-2.974, 2.936, 16.37], [-6.104, 6.096, 16.205], [2.909, 4.218, 17.309], [-5.062, 3.003, 17.677], [0.795, 2.07, 17.31], [-3.006, 5.073, 17.686], [0.632, 3.485, 18.418], [-2.492, 6.644, 18.414], [-1.438, 1.466, 18.433], [-4.605, 4.597, 18.384], [0.205, 6.036, 18.452], [-7.072, 4.985, 18.46], [-1.884, 3.953, 18.447], [-4.999, 7.068, 18.426], [-0.31, 0.307, 19.194], [-4.066, 4.047, 19.929], [1.932, 3.164, 19.554], [-1.966, 6.121, 20.003], [1.715, 4.599, 20.607], [-5.625, 3.528, 20.677], [-0.318, 2.492, 20.599], [-3.548, 5.6, 20.672]]}, "structure_relaxed_in_r2scan": {"lattice_angstrom": [[4.154, 4.154, 0.0], [-8.308, 4.154, 0.0], [1.37, 0.564, 36.78]], "species": ["V", "V", "V", "V", "H", "H", "H", "H", "H", "As", "V", "V", "V", "V", "V", "V", "V", "H", "H", "H", "As", "As", "As", "In", "In", "In", "As", "As", "As", "Ga", "Ga", "Ga", "As", "As", "As", "In", "In", "In", "As", "As", "As", "Ga", "Ga", "Ga", "As", "As", "As", "In", "In", "In", "As", "As", "As", "Ga", "Ga", "Ga", "As", "As", "As", "In", "In", "In", "As", "As", "As", "Ga", "Ga", "Ga", "As", "As", "As", "As", "H", "H", "V", "V", "V", "V", "V", "V", "V", "V", "H", "H", "H", "H", "V", "V", "V", "V", "V", "V", "V", "V", "H", "H", "H", "H", "V", "V", "V", "V", "V", "V", "V", "V", "H", "H", "H", "H", "V", "V", "V", "V"], "cartesian_positions_angstrom": [[-2.098, 4.394, -16.215], [-4.228, 2.288, -16.155], [0.901, 1.244, -16.109], [3.055, 3.319, -16.03], [-3.634, 3.824, -15.551], [1.91, 4.529, -15.514], [-1.467, 6.652, -15.078], [0.765, 2.629, -15.008], [-1.783, 4.091, -14.536], [-3.882, 6.064, -14.077], [-5.855, 3.948, -14.013], [-0.567, 2.994, -13.917], [1.469, 5.042, -13.927], [-3.305, 3.497, -13.834], [-0.168, 0.261, -13.84], [-1.022, 5.5, -13.824], [1.942, 2.318, -13.78], [-1.134, 1.566, -13.144], [-4.803, 3.122, -12.891], [-3.61, 1.943, -12.907], [-1.884, 4.059, -11.877], [2.242, 3.958, -11.851], [-6.897, 4.477, -11.852], [-2.097, 6.352, -10.479], [-1.997, 1.984, -10.246], [-6.249, 6.219, -10.039], [-0.031, 6.254, -8.762], [-4.06, 6.216, -8.656], [-0.034, 2.087, -8.52], [-4.129, 4.133, -7.319], [0.011, -0.031, -7.238], [-0.036, 4.222, -7.284], [-6.199, 4.147, -5.923], [2.058, 4.158, -5.926], [-2.09, 4.16, -5.913], [-2.077, 6.231, -4.323], [2.077, 2.077, -4.323], [-2.077, 2.077, -4.323], [0.0, 6.231, -2.726], [-4.154, 6.231, -2.726], [0.0, 2.077, -2.726], [-4.154, 4.154, -1.363], [0.0, 0.0, -1.363], [0.0, 4.154, -1.363], [-6.231, 4.154, 0.0], [2.077, 4.154, 0.0], [-2.077, 4.154, 0.0], [-2.077, 6.231, 1.597], [2.077, 2.077, 1.597], [-2.077, 2.077, 1.597], [0.0, 6.231, 3.195], [-4.154, 6.231, 3.195], [0.0, 2.077, 3.195], [-4.154, 4.154, 4.557], [0.0, 0.0, 4.557], [0.0, 4.154, 4.557], [-6.244, 4.167, 5.942], [2.088, 4.143, 5.943], [-2.08, 4.162, 5.877], [-2.038, 2.118, 7.483], [-2.134, 6.202, 7.494], [2.072, 2.076, 7.588], [-0.005, 6.223, 9.0], [-4.139, 6.171, 9.201], [-0.035, 2.163, 9.186], [4.105, 4.181, 10.464], [-4.35, 4.027, 10.481], [0.206, 4.275, 10.513], [-6.396, 4.1, 11.898], [2.205, 4.215, 11.982], [-3.075, 3.113, 12.421], [-1.094, 5.164, 12.43], [-4.131, 6.166, 12.897], [-0.06, 2.151, 13.074], [-2.658, 6.758, 13.848], [-4.759, 4.72, 13.863], [-1.6, 1.624, 13.976], [0.464, 3.666, 14.017], [-7.232, 5.147, 13.982], [-5.146, 7.212, 13.977], [-0.009, 6.22, 14.323], [-2.078, 4.128, 14.351], [1.626, 2.55, 14.649], [-0.496, 0.469, 14.678], [-3.94, 3.939, 15.225], [-1.828, 6.038, 15.238], [1.606, 4.588, 16.193], [-0.477, 2.521, 16.21], [-5.706, 3.624, 16.108], [-3.618, 5.689, 16.119], [-0.894, 5.024, 16.396], [-4.029, 8.188, 16.219], [-2.975, 2.952, 16.397], [-6.108, 6.116, 16.204], [2.864, 4.177, 17.322], [-5.006, 2.917, 17.55], [0.806, 2.095, 17.31], [-2.948, 4.992, 17.573], [0.643, 3.474, 18.431], [-2.492, 6.636, 18.356], [-1.422, 1.446, 18.435], [-4.596, 4.58, 18.34], [0.231, 6.006, 18.473], [-7.075, 4.995, 18.445], [-1.841, 3.921, 18.46], [-5.002, 7.056, 18.435], [-0.298, 0.301, 19.199], [-3.981, 3.956, 19.835], [1.943, 3.127, 19.562], [-1.912, 6.042, 19.879], [1.73, 4.522, 20.655], [-5.577, 3.474, 20.6], [-0.284, 2.452, 20.631], [-3.499, 5.543, 20.616]]}}, {"contact_face": "(001)", "contact_strains_percent": [0.2, -0.4], "area_angstrom2": 51.8, "formula": "H21As27Ga12In12V45", "electron_barrier_eV": 0.05, "hole_barrier_eV": 0.47, "interface_energy_J_per_m2": 0.84, "rough_electron_barriers_at_the_semiconductors_upper_and_lower_faces_from_the_field_in_its_middle_eV": [-0.24, 0.34], "k_mesh": [6, 4, 1], "largest_force_eV_per_angstrom": 0.155, "relaxation_settled": true, "thickest_mixed_layer_angstrom": 0.5, "contact_atoms": 66, "contact_atoms_over_3.6_angstrom_from_the_semiconductors": 39, "structure_from_the_learned_potential": {"lattice_angstrom": [[4.154, 4.154, 0.0], [-8.308, 4.154, 0.0], [0.167, 1.778, 37.582]], "species": ["H", "H", "H", "H", "H", "H", "H", "H", "V", "V", "V", "V", "V", "V", "V", "V", "V", "V", "V", "As", "As", "V", "V", "As", "In", "In", "In", "As", "As", "As", "Ga", "Ga", "Ga", "As", "As", "As", "In", "In", "In", "As", "As", "As", "Ga", "Ga", "Ga", "As", "As", "As", "In", "In", "In", "As", "As", "As", "Ga", "Ga", "Ga", "As", "As", "As", "In", "In", "In", "As", "As", "As", "Ga", "Ga", "Ga", "As", "As", "As", "H", "H", "H", "H", "H", "V", "V", "V", "V", "V", "V", "V", "V", "V", "V", "V", "V", "V", "V", "V", "V", "H", "H", "H", "H", "H", "H", "H", "H", "V", "V", "V", "V", "V", "V", "V", "V", "V", "V", "V", "V", "V", "V", "V", "V"], "cartesian_positions_angstrom": [[-6.837, 4.288, -17.614], [-0.291, 6.049, -17.625], [-2.395, 4.028, -17.636], [-1.778, 1.356, -17.601], [-3.06, 6.625, -17.771], [-4.139, 3.621, -16.499], [1.641, 2.09, -15.607], [-1.363, 5.047, -15.366], [-7.135, 4.645, -14.898], [-2.613, 6.199, -14.966], [-1.381, 1.01, -14.748], [-4.662, 4.003, -14.912], [0.213, 5.656, -14.799], [-5.083, 6.687, -14.791], [0.625, 3.132, -14.674], [-1.966, 3.546, -14.681], [-5.746, 2.854, -12.973], [-6.185, 5.548, -12.784], [-2.99, 2.448, -12.728], [-3.998, 7.985, -12.773], [-3.702, 4.896, -12.858], [1.854, 4.03, -12.591], [-0.385, 2.116, -12.631], [-0.566, 4.6, -12.602], [1.982, 2.52, -10.208], [-2.047, 1.504, -10.212], [-2.043, 6.686, -10.314], [-4.15, 6.262, -8.729], [-4.144, 2.062, -8.677], [-0.032, 2.057, -8.61], [-4.12, 4.164, -7.336], [0.026, -0.03, -7.261], [-0.048, 4.165, -7.269], [-6.193, 4.154, -5.929], [2.069, 4.148, -5.928], [-2.098, 4.161, -5.908], [-2.077, 6.231, -4.323], [2.077, 2.077, -4.323], [-2.077, 2.077, -4.323], [0.0, 6.231, -2.726], [-4.154, 6.231, -2.726], [0.0, 2.077, -2.726], [-4.154, 4.154, -1.363], [0.0, 0.0, -1.363], [0.0, 4.154, -1.363], [-6.231, 4.154, 0.0], [2.077, 4.154, 0.0], [-2.077, 4.154, 0.0], [-2.077, 6.231, 1.597], [2.077, 2.077, 1.597], [-2.077, 2.077, 1.597], [0.0, 6.231, 3.195], [-4.154, 6.231, 3.195], [0.0, 2.077, 3.195], [-4.154, 4.154, 4.557], [0.0, 0.0, 4.557], [0.0, 4.154, 4.557], [-6.221, 4.186, 5.936], [2.066, 4.14, 5.938], [-2.076, 4.118, 5.927], [-2.021, 6.225, 7.451], [-2.11, 2.048, 7.536], [2.04, 2.094, 7.576], [-4.076, 6.277, 9.036], [-0.076, 2.061, 9.178], [-0.026, 6.176, 9.175], [-4.146, 4.204, 10.316], [-8.22, 4.12, 10.491], [-0.051, 4.108, 10.599], [-6.066, 4.513, 11.787], [2.155, 3.551, 11.848], [-2.304, 4.092, 11.925], [0.142, 1.398, 12.983], [-0.812, 6.459, 13.019], [-3.418, 6.963, 13.051], [-2.425, 1.767, 13.071], [-0.224, 3.947, 13.212], [1.698, 1.888, 13.801], [-4.011, 5.474, 13.825], [3.766, 4.003, 13.832], [-0.96, 2.479, 13.893], [-6.111, 3.385, 13.922], [-3.507, 2.922, 13.917], [-1.388, 5.052, 13.975], [1.221, 4.506, 13.972], [2.708, 2.948, 15.932], [-5.093, 4.529, 15.942], [0.63, 0.847, 15.941], [-2.504, 3.998, 15.982], [-3.035, 6.57, 15.978], [-1.941, 1.398, 15.996], [0.114, 3.449, 16.005], [-0.395, 6.062, 16.024], [-3.932, 7.501, 17.205], [-5.981, 5.429, 17.193], [-0.252, 1.861, 17.133], [-2.881, 2.316, 17.187], [-5.396, 2.846, 17.234], [1.803, 3.862, 17.21], [-0.768, 4.446, 17.178], [-3.351, 4.88, 17.26], [-1.742, 5.326, 18.339], [-3.833, 3.237, 18.327], [-6.437, 3.763, 18.269], [3.399, 4.314, 18.361], [0.836, 4.829, 18.393], [-4.371, 5.869, 18.313], [1.34, 2.265, 18.281], [-1.226, 2.728, 18.332], [-3.435, 6.942, 20.529], [-5.482, 4.844, 20.441], [0.173, 1.253, 20.619], [-2.297, 1.68, 20.635], [-0.682, 6.304, 20.607], [2.406, 3.349, 20.456], [-0.173, 3.839, 20.638], [-2.759, 4.265, 20.616]]}, "structure_relaxed_in_r2scan": {"lattice_angstrom": [[4.154, 4.154, 0.0], [-8.308, 4.154, 0.0], [0.185, 1.794, 37.526]], "species": ["H", "H", "H", "H", "H", "H", "H", "H", "V", "V", "V", "V", "V", "V", "V", "V", "V", "V", "V", "As", "As", "V", "V", "As", "In", "In", "In", "As", "As", "As", "Ga", "Ga", "Ga", "As", "As", "As", "In", "In", "In", "As", "As", "As", "Ga", "Ga", "Ga", "As", "As", "As", "In", "In", "In", "As", "As", "As", "Ga", "Ga", "Ga", "As", "As", "As", "In", "In", "In", "As", "As", "As", "Ga", "Ga", "Ga", "As", "As", "As", "H", "H", "H", "H", "H", "V", "V", "V", "V", "V", "V", "V", "V", "V", "V", "V", "V", "V", "V", "V", "V", "H", "H", "H", "H", "H", "H", "H", "H", "V", "V", "V", "V", "V", "V", "V", "V", "V", "V", "V", "V", "V", "V", "V", "V"], "cartesian_positions_angstrom": [[-6.75, 4.208, -17.583], [-0.217, 6.027, -17.661], [-2.344, 3.993, -17.675], [-1.714, 1.296, -17.546], [-3.574, 6.608, -18.162], [-4.062, 3.621, -16.552], [1.831, 2.071, -15.476], [-1.245, 4.96, -15.418], [-7.08, 4.651, -14.833], [-2.488, 6.148, -15.086], [-1.322, 1.011, -14.725], [-4.626, 3.973, -14.967], [0.276, 5.67, -14.82], [-4.948, 6.712, -14.707], [0.69, 3.134, -14.697], [-1.915, 3.514, -14.683], [-5.893, 2.777, -13.021], [-6.098, 5.518, -12.733], [-2.973, 2.501, -12.712], [-4.001, 8.14, -12.68], [-3.592, 4.985, -13.04], [1.879, 4.076, -12.554], [-0.356, 2.214, -12.604], [-0.493, 4.674, -12.624], [1.923, 2.596, -10.189], [-2.046, 1.549, -10.213], [-2.076, 6.568, -10.314], [-4.188, 6.243, -8.718], [-4.164, 2.074, -8.667], [-0.054, 2.055, -8.563], [-4.146, 4.162, -7.327], [0.021, -0.046, -7.256], [-0.064, 4.17, -7.259], [-6.205, 4.15, -5.916], [2.059, 4.148, -5.926], [-2.118, 4.164, -5.902], [-2.077, 6.231, -4.323], [2.077, 2.077, -4.323], [-2.077, 2.077, -4.323], [0.0, 6.231, -2.726], [-4.154, 6.231, -2.726], [0.0, 2.077, -2.726], [-4.154, 4.154, -1.363], [0.0, 0.0, -1.363], [0.0, 4.154, -1.363], [-6.231, 4.154, 0.0], [2.077, 4.154, 0.0], [-2.077, 4.154, 0.0], [-2.077, 6.231, 1.597], [2.077, 2.077, 1.597], [-2.077, 2.077, 1.597], [0.0, 6.231, 3.195], [-4.154, 6.231, 3.195], [0.0, 2.077, 3.195], [-4.154, 4.154, 4.557], [0.0, 0.0, 4.557], [0.0, 4.154, 4.557], [-6.225, 4.222, 5.919], [2.054, 4.171, 5.938], [-2.081, 4.128, 5.911], [-2.012, 6.249, 7.407], [-2.167, 2.08, 7.559], [1.975, 2.127, 7.574], [-4.085, 6.348, 8.956], [-0.136, 2.138, 9.207], [-0.09, 6.23, 9.204], [-4.182, 4.302, 10.274], [-8.23, 4.157, 10.466], [-0.146, 4.181, 10.737], [-6.102, 4.866, 11.702], [2.181, 3.366, 11.857], [-2.469, 4.068, 11.976], [0.087, 1.304, 13.028], [-0.859, 6.481, 12.93], [-3.444, 6.976, 12.953], [-2.5, 1.656, 13.06], [-0.293, 3.829, 13.194], [1.615, 1.809, 13.944], [-4.005, 5.473, 13.817], [3.743, 3.9, 13.916], [-1.012, 2.351, 13.948], [-6.128, 3.405, 13.903], [-3.543, 2.851, 13.902], [-1.393, 5.033, 13.941], [1.151, 4.37, 13.97], [2.689, 2.89, 15.958], [-5.067, 4.476, 15.897], [0.612, 0.807, 15.967], [-2.508, 3.962, 15.956], [-3.014, 6.513, 15.92], [-1.981, 1.369, 15.992], [0.07, 3.416, 16.008], [-0.42, 6.036, 15.985], [-3.752, 7.52, 17.212], [-5.915, 5.292, 17.25], [-0.219, 1.818, 17.136], [-2.634, 2.084, 17.475], [-5.236, 2.619, 17.438], [1.908, 3.816, 17.264], [-0.466, 4.594, 17.193], [-3.23, 4.785, 17.353], [-1.666, 5.235, 18.279], [-3.723, 3.182, 18.268], [-6.328, 3.689, 18.236], [3.461, 4.238, 18.33], [0.919, 4.753, 18.403], [-4.316, 5.817, 18.288], [1.401, 2.204, 18.264], [-1.142, 2.678, 18.342], [-3.314, 6.958, 20.453], [-5.386, 4.802, 20.427], [0.27, 1.215, 20.635], [-2.233, 1.642, 20.619], [-0.602, 6.288, 20.509], [2.456, 3.327, 20.468], [-0.092, 3.816, 20.601], [-2.675, 4.245, 20.563]]}}], "notes_on_the_results": {"notes": ["in cells 1 and 2 the two interfaces together are rich in the semiconductor's anions, as the search could choose among a face's endings and add atoms; a real contact with fewer to draw on could have another barrier", "at electron barriers under 0.17 eV the Fermi level is inside r²SCAN's own conduction band, whose electrons may hold the barrier up", "the search could add or remove atoms at the chemical potentials given, as if from a reservoir, and the interface energy includes what that gained; had the two crystals been their only source, with pure elements left over or the alloy's proportions shifted, the same cells would give 1.07 J/m², or less if those elements reacted in turn", "along (001) this ordered alloy is a stack of pure planes, and the search tried only three of each face's four endings, so which parent compound's layer meets the contact, and a surplus of up to a plane, may come from that limit or from only a slight preference", "the calculated gap is 0.2 to 0.4 eV narrower than the measured one"]}, "run_times": ["structure search with the learned potential PET-MAD, 3 runs (114 to 188 atoms): 597 to 1,063 s each on 16 vCPUs (AMD EPYC).", "r²SCAN relaxation in our DFT code, 2 runs (114 to 117 atoms): 100 to 245 s each on 16 vCPUs (AMD EPYC, Intel Xeon).", "r²SCAN single point in our DFT code (114 atoms): 861 s on 16 vCPUs (Intel Xeon).", "r²SCAN single point in our DFT code (117 atoms): 221 s on 16 vCPUs (AMD EPYC)."]}